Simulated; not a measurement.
{"formula": "RbMgAlF6", "space_group": "Imma", "property": "relaxed structure and formation energy", "method": {"name": "r²SCAN", "program": "dft", "known_error": "On oxides and halides in our tests, it missed measured formation enthalpies by 0.07 eV per atom and volumes by 1% on average. Its competing phases and elements may have used any of our builds. Put on one zero, their energies agreed within 0.13 meV per atom in nine of ten, but about one magnetic run in fifty ended in another state."}, "notes": ["A learned potential took the relaxation's first steps, and DFT finished it. No distortion of lower symmetry was looked for, except any that an order of spins or orbitals brings, so the crystal may be unstable against one.", "The hull is built from a list of measured and predicted phases of these elements, in the same method. Most of those were relaxed by a learned potential and then loosely by DFT, which in a few left the potential's cell as it was.", "A label such as F1 counts that element's sites, in the structure's order.", "The formation energy is relative to bcc Rb, hcp Mg, fcc Al and F₂ molecules.", "Our list of phases has no other structure of this formula, so none was compared.", "The relaxed crystal is itself among the listed phases, one from the Materials Project.", "The gap of a halide in r²SCAN is typically 25 to 35% too narrow, by our tests."], "structure": {"cell": {"a": 6.997, "b": 7.112, "c": 9.945}, "sites": [["Rb", "4e", 0, 0.25, 0.6277], ["Mg", "4a", 0, 0, 0], ["Al", "4c", 0.25, 0.25, 0.25], ["F", "4e", 0, 0.25, 0.302], ["F", "4e", 0, 0.25, 0.9192], ["F", "16j", 0.2061, 0.0709, 0.1276]], "relaxed_in": "r²SCAN", "before_relaxation": {"source": "a calculated one from the Materials Project", "space_group": "Imma", "cell": {"a": 7.111, "b": 7.221, "c": 10.108}, "sites": [["Rb", "4e", 0, 0.25, 0.6309], ["Mg", "4a", 0, 0, 0], ["Al", "4c", 0.25, 0.25, 0.25], ["F", "4e", 0, 0.25, 0.3027], ["F", "4e", 0, 0.25, 0.9189], ["F", "16j", 0.2052, 0.0716, 0.1282]]}}, "values": {"formation_energy_eV_per_atom": -3.734, "energy_above_hull_meV_per_atom": 0, "cohesive_energy_eV_per_atom": 4.99, "band_gap_eV": 7.58, "gap_is_direct": false, "least_direct_gap_eV": 7.77, "density_g_per_cm3": 3.37, "volume_Å3_per_atom": 13.74, "magnetic_order": "none", "dimensions_of_bonding": 3, "is_polar": false, "nearest_neighbours_Å": {"Al–F": 1.79, "Mg–F": 1.95, "Rb–F": 2.9}, "neighbours": {"Rb": "18 F at 2.90 to 3.63 Å", "Mg": "6 F (2 at 1.95 and 4 at 1.99 Å) [MgF₆ octahedron, angles 87 to 93°]", "Al": "6 F (4 at 1.79 and 2 at 1.82 Å) [AlF₆ octahedron]", "F1": "2 Al at 1.82 Å (147° apart) and 1 Rb at 3.24 Å", "F2": "2 Mg at 1.95 Å (131° apart) and 3 Rb (1 at 2.90 and 2 at 3.53 Å)", "F3": "1 Al at 1.79 Å, 1 Mg at 1.99 Å and 2 Rb at 3.07 and 3.51 Å"}, "shortest_distances_of_other_pairs_Å": {"Al–Al": 3.5, "Mg–Al": 3.52, "Mg–Mg": 3.56}, "lowest_mixture_of_other_formulas": [{"formula": "RbAlF4", "space_group": "Pmmn", "share_of_atoms": 0.667, "formation_energy_eV_per_atom": -3.654, "structure_is_from": "the Materials Project"}, {"formula": "MgF2", "space_group": "P4_2/mnm", "share_of_atoms": 0.333, "formation_energy_eV_per_atom": -3.835, "structure_is_from": "the Materials Project"}], "energy_above_that_mixture_meV_per_atom": -20}, "notes_on_the_results": {"notes": ["Through its 6 F, Mg shares corners with 2 Mg (Mg–F–Mg 131°) and 4 Al. Through its 6 F, Al shares corners with 4 Mg and 2 Al (Al–F–Al 147°). That count leaves out Rb.", "No moments survive from a start with parallel spins.", "The band gap is indirect, from a point near k = (0, 0.6, 0) to Γ. The least direct gap lies at Γ. Here k is in the reciprocal axes of the conventional cell."]}, "run_times": {"relaxation_and_ground_state": ["The learned potential PET-MAD, first guess at the structure, which DFT may not use (18 atoms): 14 s on 4 vCPUs (AMD EPYC).", "r²SCAN single point, 2 runs (18 atoms): 12 s (48 k-points, spin-polarised) and 18 s (180 k-points) on 4 vCPUs (Intel Xeon).", "r²SCAN relaxation (18 atoms, 48 k-points, 5 steps): 6 s on 16 vCPUs (AMD EPYC).", "r²SCAN single point with band energies (18 atoms, 48 k-points, bands at 52 k-points): 4 s on 16 vCPUs (AMD EPYC).", "r²SCAN single point with band energies (18 atoms, 48 k-points, bands at 11 k-points): 10 s on 4 vCPUs (Intel Xeon).", "Together these used 6.3 vCPU-minutes."]}}